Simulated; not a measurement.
{"formula": "AgIn4", "space_group": "I4/m", "property": "optical response and colour of a metal", "method": {"name": "r²SCAN", "program": "dft", "known_error": "In our tests on 21 metals, its reflectance near 633 nm missed the measured one by 4 percentage points in the median, but by 19 to 28 in copper, TiN and AuAl₂, and in an earlier test by 38 in VN."}, "notes": ["The spectrum is that of independent particles, without local fields or spin–orbit coupling. The free electrons' damping isn't calculated, but taken as 0.1 eV. The transitions between bands are smeared by 0.1 eV, and their lifetimes, which would smooth peaks and dips, are left out.", "A reflectance is a flat surface's at normal incidence, and the colour is that of its mirror reflection in daylight. They and ε are means over polarisations. The film is free-standing and has that mean ε, and the sunlight is AM1.5G. The sphere is far smaller than the wavelength, and a value for a range is a mean over photon energy.", "r²SCAN puts the filled d bands of Ag too high, so any transitions from them begin too low, in a true metal by some tenths of an eV.", "The lowest plasmon is taken as the first energy at which ε₁ rises through zero with an ε₂ under 2, or under 5 if that zero is sharp. The strongest peak of energy loss can lie far higher. Over 8 eV ε₁ often grazes zero, so the plasmon can be many eV wide, and another zero could have counted. Its energy hasn't been tested against measurement."], "values": {"unscreened_plasma_energy_of_free_electrons_eV": 8.91, "least_unscreened_plasma_energy_over_polarisations_eV": 8.72, "polarisation_of_plasmon_and_onset": "none, as they are those of the mean ε", "lowest_plasmon_eV": 11.08, "interband_onset_eV": null, "reflectance_percent": {"450 nm": 88, "550 nm": 88, "633 nm": 88, "650 nm": 88}, "permittivity_at_633_nm": {"ε1": -39, "ε2": 18}, "interband_ε2": {"0.5 eV": 122, "0.75 eV": 99, "1 eV": 54, "1.25 eV": 46, "1.5 eV": 33, "2 eV": 16, "3 eV": 4.8, "5 eV": 1.6}, "plasmonic_quality_−ε1/ε2_at_633_nm": 2.2, "colour_CIELAB": {"L*": 95, "a*": 0, "b*": 0, "C*": 0}, "sunlight_absorbed_by_an_opaque_piece_percent": 12, "daylight_through_a_10_nm_film_percent": 15, "width_of_hyperbolic_range_eV": 0.0, "absorption_of_a_small_sphere_in_water_um2_per_um3": {"400 to 700 nm": 4.5, "700 to 1350 nm": 1.2}, "mean_interband_ε2_from_800_to_2500_nm": 67}, "structure": {"cell": {"a": 7.251, "c": 4.535}, "sites": [["Ag", "2a", 0, 0, 0], ["In", "8h", 0.2046, 0.3942, 0]], "relaxed_in": "r²SCAN", "starting_structure": "a calculated one from the Alexandria database"}, "ground_state": {"method": "r²SCAN", "program": "dft", "energy_above_hull_meV_per_atom": 80, "magnetic_order": "none"}, "notes_on_the_results": {"notes": ["The free electrons' plasma energy is 8.91 eV (8.7 across c and 9.3 along c). With the transitions between bands, the lowest plasmon lies at 11.08 eV, where the mean ε₁ rises through zero and ε₂, with the free electrons' part, is 0.35.", "The mean ε₂ of the transitions between bands is already over 1 at 0.3 eV, the lowest energy that is looked at, so no onset is given. A clear window, in which it stays under 1 just above the plasmon, is looked for only where the plasmon lies under 5 eV.", "The absorption of a small sphere of it in water has no strong, clear peak between 0.5 and 5 eV, but rises to 186 μm² per μm³ by 5 eV. The sphere's plasmon needs ε₁ near −3.5 and a small ε₂."]}, "run_times": {"this_property": ["r²SCAN single point with independent-particle optics (5 atoms, 500 k-points, 250-point k-mesh for the optics, 72 bands, k·p interpolation between the k-points): 42 s on 4 vCPUs (AMD EPYC)."]}}